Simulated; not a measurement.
{"step": "AlH(CH3)2F* + TiF3* → Al(CH3)2F* + TiHF3*", "face": "Al₃Ti(110)", "about": "Part of a network of reactions for the thermal atomic layer deposition of Al3Ti on itself. The slab was cut from the crystal at rev-vdW-DF2's lattice (a = 3.833, c = 8.610 Å), and is 8.1 Å thick, with its lowest 57% of atoms held and Al outermost. In rev-vdW-DF2 it had the lowest surface energy of 23 endings of 9 low-index faces that aren't polar, each in its smallest cell, at chemical potentials midway between those of the film's equilibria with its two neighbouring solids. In rev-vdW-DF2's tests of this slab with Cl, CO and an adatom, a finer k-mesh than the energies' moved an energy of adsorption by up to 0.03 eV (1.9%), a wider cell (where the site was the same) by 0.007 eV (0.5%), and more held layers by 0.07 eV (4.5%), where the percentages are of those energies' mean size.", "method": "Plane-wave PAW DFT in our DFT code. rev-vdW-DF2 made the structures and vibrations, from starts that learned potentials proposed, and r²SCAN+rVV10, optB88-vdW and RPBE are single points on those structures. optB88-vdW is close kin to rev-vdW-DF2, so their agreement shows little, and RPBE has no dispersion, so it binds large fragments too weakly. A star marks what is adsorbed. Each fragment is alone in its cell on a clean face, where a film that grows is crowded and rough. Energies are electronic, with no zero-point energy unless they say so. The slab is Al66Ti18, with its lowest 48 atoms held, in a cell of 1.40 nm² by 25 Å, with a dipole correction. Its k-mesh is 2×2 shifted for structures and 3×3 shifted for energies, which are extrapolated from a Gaussian smearing of 0.2 eV. Each energy had a search for lower electronic states. rev-vdW-DF2's also tested for a magnet, and the other methods have spin only where it found one. Wavenumbers are with the slab held still, so by the reduced mass the stretch of a bond to one of its atoms is too low, by up to about half where that atom is much the lighter. Reactants and products are each at their lowest found, and apart, from runs that aren't among those timed here. Atoms count as bonded within 1.22 times the sum of their covalent radii plus 0.1 Å, and hollows of different stacking aren't told apart.", "search": "The learned potential PET-MAD began 18 scans and 40 guesses with the bonds half made, and refined the lowest, which it also tried at 24 other places. Another learned potential climbed from 32 copies of the lowest tops. DFT tried 1 of the lowest paths, and a lower one may exist. Moves between sites and conformers are taken to be faster than the step. One calculator jumped between all these structures, which is the likely cause of any warning on its trajectory's energy.", "known_errors": ["Against 15 barriers of small molecules on Ru, Rh, Ir and NiAl, derived from measurements (three are those of functionals that match molecular beams, one of them RPBE), the mean absolute error was 0.41 eV (46% of the mean size) in rev-vdW-DF2, 0.50 (55%) in r²SCAN+rVV10, 0.35 (39%) in optB88-vdW and 0.16 (18%) in RPBE. On average rev-vdW-DF2 put the 7 from the gas 0.56 eV (77%) too low, the 5 splittings on the surface 0.29 eV (31%) too low and the 3 recombinations 0.28 eV (22%) too high. In rev-vdW-DF2, 29 differences between them of over 0.2 eV (0.87 on average) were 58% off, and 86% had the right sign. So rev-vdW-DF2 missed our pass mark (0.2 eV and 25%, with differences under 50% off and 85% right in sign). RPBE met it. Trends between faces are barely tested. No measured case had a halogen, a precursor or a large ligand, or was on Mo or a silicide.", "In all 26 whole reactions that were checked against tabulated enthalpies (of metal halides, carbonyls and RuO₄), all four methods put the way from the gaseous precursor to the film too far uphill, by a mean 1.6 to 1.9 eV a molecule (47% to 57% of the mean size). Their spread doesn't show this error, and how it's shared among the steps is unknown.", "A random 162 steps were searched again on PET-MAD alone, about three times as hard and from another seed. In rev-vdW-DF2 its top was over 0.1 eV lower (about 14% of a typical barrier) in 24, and that much higher in 11. Only 10 of the lower ones were converged saddles that lead to the products, and those were at most 0.5 eV lower.", "As a test of the program alone, VASP made r²SCAN+rVV10 single points on the same structures for 1099 steps of smaller fragments without spin. Its barriers differed from our DFT code's by a mean 0.004 eV (0.6% of their mean size), and by at most 0.03."], "outcome": "The top is a saddle that was converged on DFT's forces, with a negative curvature along its mode. DFT relaxations from its two sides gave the structures before and after it. Those could stop at 0.05 eV/Å, so either may be a shelf and no true minimum.", "top_above_the_reactants_eV": {"rev-vdW-DF2": 0.24, "r²SCAN+rVV10": 0.41, "optB88-vdW": 0.28, "RPBE": 0.36, "range": "0.17 eV, 53% of their mean size (0.17 eV without RPBE)"}, "reaction_energy_eV": {"rev-vdW-DF2": -0.57, "r²SCAN+rVV10": -0.58, "optB88-vdW": -0.43, "RPBE": -0.28, "range": "0.30 eV, 65% of their mean size (0.15 eV without RPBE)", "signs": "agree"}, "rates": {"about": "By transition-state theory, at kT/h over the highest in free energy of the top and the two sides, with no tunnelling, diffusion or count of equivalent paths. Where two fragments meet, a constant is per site, and is to be multiplied by both coverages. The adsorbate's atoms vibrate harmonically on a rigid slab, with imaginary modes and those under 50 cm⁻¹ raised to that, which understates the entropy of what is loosely bound.", "°C": [200, 300, 400], "forward": {"rev-vdW-DF2_zero_point_change_to_the_top_eV": -0.04, "rev-vdW-DF2_prefactor_over_the_top_at_300_°C_per_s": "3.1e+12", "log10_rate_constant_per_s": {"rev-vdW-DF2": [10.3, 10.7, 11.0], "r²SCAN+rVV10": [8.5, 9.2, 9.7], "optB88-vdW": [9.9, 10.4, 10.7], "RPBE": [9.0, 9.6, 10.1], "range": [1.8, 1.5, 1.3], "range_without_RPBE": [1.8, 1.5, 1.3]}}, "backward": {"rev-vdW-DF2_zero_point_change_to_the_top_eV": -0.03, "rev-vdW-DF2_prefactor_over_the_top_at_300_°C_per_s": "3.7e+13", "log10_rate_constant_per_s": {"rev-vdW-DF2": [5.2, 6.7, 7.7], "r²SCAN+rVV10": [3.3, 5.1, 6.4], "optB88-vdW": [6.2, 7.6, 8.5], "RPBE": [6.9, 8.1, 9.0], "range": [3.6, 3.0, 2.6], "range_without_RPBE": [2.9, 2.5, 2.1]}}}, "in_rev-vdW-DF2": {"apart": {"AlH(CH3)2F*": "F to 1 Al; H to 1 Al", "TiF3*": "Ti to 4 Al and 1 Ti; F to 1 Al (×3)", "Al(CH3)2F*": "Al to 4 Al and 1 Ti; C to 1 Al; F to 1 Al", "TiHF3*": "Ti to 4 Al and 1 Ti; F to 1 Al (×3); H to 1 Al"}, "along_the_path": {"before": {"eV_against_the_top_on_the_structures_mesh": -0.04, "parting_Al1–H11_Å": 1.77, "forming_H11–Ti12_Å": 3.0, "bonded": "F to 1 Al (×3); H to 1 Al; Ti to 4 Al and 1 Ti"}, "top": {"eV_against_the_top_on_the_structures_mesh": 0.0, "parting_Al1–H11_Å": 1.94, "forming_H11–Ti12_Å": 2.37, "bonded": "Al to 1 Al; F to 1 Al (×3); H to 1 Al; Ti to 4 Al and 1 Ti"}, "after": {"eV_against_the_top_on_the_structures_mesh": -0.6, "parting_Al1–H11_Å": 3.57, "forming_H11–Ti12_Å": 1.85, "bonded": "Al to 2 Al and 1 Ti; F to 1 Al (×4); H to 1 Al; Ti to 4 Al and 1 Ti"}}, "at_the_top": {"bonds_to_the_slab_Å": {"Al1–Al(s)": [3.17], "F10–Al(s)": [1.91], "H11–Al(s)": [1.75], "Ti12–Ti(s)": [2.72], "Ti12–Al(s)": [2.86, 2.92, 2.94, 3.07], "F14–Al(s)": [1.88], "F15–Al(s)": [1.89]}, "own_bonds_Å": {"Al1–C2": 1.96, "Al1–C6": 1.96, "Al1–F10": 1.83, "Al1–H11": 1.94, "Ti12–F13": 1.81, "Ti12–F14": 1.99, "Ti12–F15": 1.97}, "bader_charge_e": -1.91, "bader_charges_e": {"Al1": 2.3, "C2": -0.71, "C6": -0.73, "F10": -0.97, "Ti12": 1.41, "F13": -0.68, "F14": -0.85, "F15": -0.85}, "work_function_eV": {"clean": 4.3, "with_it": 4.47}, "d_band_centre_of_the_bonded_atoms_when_clean_eV": 1.23, "largest_move_of_a_slab_atom_Å": 0.25, "wavenumbers_cm-1": "59i 40 70 72 80 92 105 114 117 135 136 152 159 170 178 202 209 278 285 309 411 447 455 546 559 588 620 642 678 695 703 726 1178 1186 1338 1396 1397 1400 1406 2918 2929 2990 2997 3000 3012", "structure_Å": "Al1 0.00 0.00 2.73; C2 1.66 -0.06 3.76; H3 1.64 0.73 4.52; H4 2.55 0.11 3.13; H5 1.80 -1.02 4.28; C6 -1.84 -0.28 3.32; H7 -2.58 0.15 2.62; H8 -2.00 0.21 4.30; H9 -2.08 -1.35 3.45; F10 0.08 1.64 1.91; H11 0.31 -1.63 1.73; Ti12 1.39 -3.73 1.46; F13 -0.08 -4.33 2.32; F14 2.61 -5.25 1.88; F15 2.74 -2.33 1.83; Al(s) -0.03 -1.64 0.01; Al(s) 0.01 2.46 0.19; Ti(s) 1.34 -3.82 -1.25; Al(s) 2.82 -1.68 0.05; Al(s) -0.03 -5.98 -0.06; Al(s) 2.75 -5.97 0.15"}}, "doubts": ["Some of these results are doubtful; see the notes after them."], "notes_on_the_results": {"doubts": ["TiF3* has a moment in r²SCAN+rVV10 that differs from rev-vdW-DF2's by over 2 μB, so that energy may include the slab's own magnetism."]}, "run_times": ["a search for a fragment's poses with the learned potential PET-MAD (95 atoms): 751 s on 16 vCPUs (Intel Xeon).", "a search for a step's saddles with the learned potential PET-MAD (99 atoms): 4,852 s on 16 vCPUs (Intel Xeon).", "rev-vdW-DF2 search for a saddle and its ends in our DFT code, with the learned potential PET-MAD choosing the steps (99 atoms): 403 s on 16 vCPUs (AMD EPYC).", "rev-vdW-DF2 relaxation of a slab in our DFT code (84 atoms): 22 s on 16 vCPUs (AMD EPYC).", "rev-vdW-DF2 single point on a slab in our DFT code, with a search for lower electronic states, 3 runs (84 to 99 atoms): 16 to 228 s each on 16 vCPUs (AMD EPYC).", "r²SCAN+rVV10 single point on a slab in our DFT code, with a search for lower electronic states, 2 runs (84 to 99 atoms): 87 to 183 s each on 16 vCPUs (AMD EPYC, Intel Xeon).", "optB88-vdW single point on a slab in our DFT code, with a search for lower electronic states, 2 runs (84 to 99 atoms): 23 to 130 s each on 16 vCPUs (AMD EPYC, Intel Xeon).", "RPBE single point on a slab in our DFT code, with a search for lower electronic states, 2 runs (84 to 99 atoms): 21 to 26 s each on 16 vCPUs (AMD EPYC).", "searches for saddles and their ends with a learned potential, and not DFT (99 atoms): 26 s on one shared H100.", "rev-vdW-DF2 force constants of an adsorbate by finite differences in our DFT code, 3 runs (99 atoms): 392 to 614 s each on 16 vCPUs (AMD EPYC, Intel Xeon)."]}